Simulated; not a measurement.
{"title": "Diffusion of Pt through WC, by C vacancies", "series": ["Guests in WC, on the C site", "Pt in conducting carbides, on a non-metal's site"], "method": "Plane-wave PAW DFT in our DFT code, in a neutral periodic cell of the ideal crystal, of fixed size, at 0 K, with no zero-point energy or spin–orbit coupling. The learned potential PET-OMat-S 1.0 proposed starting structures, and gives none of the values. r²SCAN relaxed them with quicker settings: a 2×2×2 k-mesh, a smearing of 0.2 eV, coarser grids, larger cores for a host's late metals, and plane waves that fade out around 390 eV. r²SCAN's energies are single points at those structures, on a 6×6×6 mesh (interpolated from a coarser one) with that cutoff at 570 eV and a search for lower electronic and magnetic states, and are extrapolated from a smearing of 0.1 eV to none. PBEsol, RPBE and optB86b-vdW gave single points on the coarse mesh, with spin only where r²SCAN has moments and with those structures stretched to each one's own lattice, and take r²SCAN's correction for the mesh.", "search": "The potential found 10 forms and tried 59 paths between them. r²SCAN then made 10 relaxations, screened the saddles that could matter by single points, and made 6 climbing-image elastic bands, from bent starts. No saddle's vibrations were calculated. The search allows one vacancy, within 5.2 Å of the guest, and at most one host atom on a wrong site, so it leaves out clusters of vacancies. This is diffusion through the perfect lattice, while in a real film grain boundaries are often much faster.", "definitions": "The migration barrier is the highest saddle of the lowest path found on which the guest can travel without end, over the defect's lowest form. The pair has to travel as a whole, so the vacancy must also get round the guest, or leave it and come back. A binding energy is positive where the two attract. The activation energies are the highest saddle over the lone guest on its site, with and without the cost of making the vacancy, and hold at low temperature while few guests are paired. But where a vacancy costs less than the binding energy, most guests on these sites are paired in equilibrium, so the one with equilibrium vacancies counts from the pair, and equals the migration barrier. Clusters aren't allowed for. A guest that prefers another sort of site has to pay that difference too. A removed host atom goes to a reservoir at either of two limits. Each is where the host meets that pure element (body-centred cubic W; diamond) or, if that comes first, where the other element's vacancies cost nothing. Each method has its own limits, which are named as in r²SCAN. These are outer bounds, which ignore antisites, the host's other compounds and any that the guest would form. A relaxation volume is by how much the defect would swell the crystal at a fixed shape (which the bulk modulus also assumes), and directions are on the conventional cell's three axes.", "known_errors": "Against measurements, the main method's activation energies with equilibrium vacancies, taken at a pure element's chemical potential or midway between the two and not at these records' narrower limits, were 51% off on average (2.25 eV, and at worst 101% too high, for Mo in MoSi₂) for 10 cases in TiC, ZrC, NbC, NiAl, MoSi₂, TiSi₂, CoSi₂ and TiN, and 9 were too high. That misses our mark for the values. The other functionals erred alike. The cell's size and the search's limits explain a part. The rest, which wasn't tested, is probably that real samples are off stoichiometry, and diffuse by clusters of defects or along boundaries. So diffusion in a real film may be many decades faster. The barrier wasn't checked apart from the other terms. In tests, a final mesh 1.6 times as dense moved 9 barriers by 0.01 eV on average (0.4% of their size, and 0.03 eV at most), and 21 vacancies' formation energies by 0.03 eV on average (1.4% of their size, and 0.13 eV at most). Cells of twice the size moved 14 barriers by 0.09 eV on average (3.0% of their size, and 0.39 eV at most), and 12 vacancies' formation energies by 0.07 eV on average (2.3% of their size, and 0.29 eV at most). VASP in our DFT code's place moved 7 barriers by 0.01 eV on average (0.3% of their size, and 0.02 eV at most), and 4 vacancies' formation energies by 0.01 eV on average (0.3% of their size, and 0.02 eV at most). The search can miss a lower path or form. Of 53 routes that a test searched again, twice as hard and with other potentials, 4 ended with a saddle or a resting form over 0.1 eV lower, and 2 with one that much higher, by up to 23% of the barrier. Binding energies are less sure in proportion. The denser mesh moved 7 of them by 0.03 eV on average (9% of their size, and 0.06 eV at most), and the larger cells moved 10 by 0.04 eV (10%, and 0.14 eV at most).", "doubts": ["Some of these results are doubtful; see the notes after them."], "host": {"name": "WC", "structure": "WC type", "space_group": "P-6m2 (187)", "r²SCAN lattice constants, Å": [2.913, 2.913, 2.836], "r²SCAN bulk modulus, GPa": 404, "supercell": "128 sites, at least 11.34 Å from their images", "formation energy, eV per atom": {"r²SCAN": -0.23, "PBEsol": -0.25, "RPBE": -0.2, "optB86b-vdW": -0.25}, "r²SCAN mean Bader charges, e": {"W": 1.49, "C": -1.49}, "r²SCAN chemical potentials, in eV from the pure elements'": {"W-rich": {"W": 0.0, "C": -0.46}, "C-rich": {"W": -0.46, "C": 0.0}}}, "values": {"migration barrier, eV": {"r²SCAN": 4.19, "PBEsol": 3.95, "RPBE": 3.81, "optB86b-vdW": 3.96}, "vacancy's formation energy, eV": {"against pure C": {"r²SCAN": 2.63, "PBEsol": 2.66, "RPBE": 2.4, "optB86b-vdW": 2.65}, "W-rich": {"r²SCAN": 2.17, "PBEsol": 2.16, "RPBE": 2.0, "optB86b-vdW": 2.16}, "C-rich": {"r²SCAN": 2.63, "PBEsol": 2.66, "RPBE": 2.4, "optB86b-vdW": 2.65}}, "activation energy with equilibrium vacancies, eV": {"W-rich": {"r²SCAN": 5.24, "PBEsol": 4.96, "RPBE": 4.72, "optB86b-vdW": 4.97}, "C-rich": {"r²SCAN": 5.7, "PBEsol": 5.45, "RPBE": 5.13, "optB86b-vdW": 5.46}}, "binding energy of the lowest pair, eV": {"r²SCAN": 1.13, "PBEsol": 1.15, "RPBE": 1.09, "optB86b-vdW": 1.14}, "activation energy at a fixed concentration of vacancies, eV": {"r²SCAN": 3.07, "PBEsol": 2.8, "RPBE": 2.73, "optB86b-vdW": 2.82}, "r²SCAN binding energy of a pair 5.05 Å apart, partly with the quicker settings, eV": -0.11, "the path's highest hop that moves the guest": {"in which": "the guest moves 2.69 Å", "its top over the lowest pair, eV": {"r²SCAN": 1.74, "PBEsol": 1.79, "RPBE": 1.63, "optB86b-vdW": 1.8}}, "directions": "That barrier is for travel within the (0 0 1) plane or any equivalent. A vacancy that goes further than 5.2 Å from the guest wasn't tried, and might open more directions at that barrier.", "migration barrier in all three dimensions (an upper bound), eV": {"r²SCAN": 5.02, "PBEsol": 5.03, "RPBE": 4.65, "optB86b-vdW": 4.91}, "agreement": "r²SCAN, PBEsol, RPBE and optB86b-vdW put the migration barrier from 3.81 to 4.19 eV, a spread of 9% of r²SCAN's value."}, "rates": {"about": "Each is log₁₀ of a rate in s⁻¹, as ν exp(−E/kT) with that functional's energy. ν is 12 THz, the frequency in a sine-shaped well of the limiting hop's r²SCAN height, length and mass. That leaves out the entropy and the number of equivalent hops, which can add two or more decades, and an error of 0.1 eV is 0.75 decades at 400 °C.", "one pair's passages over the highest saddle": {"100 °C": {"r²SCAN": -43.6, "PBEsol": -40.2, "RPBE": -38.4, "optB86b-vdW": -40.4}, "400 °C": {"r²SCAN": -18.3, "PBEsol": -16.5, "RPBE": -15.5, "optB86b-vdW": -16.5}, "800 °C": {"r²SCAN": -6.6, "PBEsol": -5.4, "RPBE": -4.8, "optB86b-vdW": -5.5}}}, "the lowest form, in r²SCAN": {"form": "The guest lies off the sites, 0.73 Å from the nearest. Empty or shared sites: C (0.7 Å from the guest), W (1.5 Å from the guest), C (3.4 Å from the guest). An atom of W (2.4 Å from the guest) lies off the sites, 2.1 Å from an atom of C.", "guest's nearest atoms' distances, Å": {"W": [2.4, 2.4, 2.42, 2.43, 2.76, 2.78], "C": [2.45, 2.53, 2.59, 3.0, 3.06]}, "guest's Bader charge, e": -0.87, "guest's Bader volume, Å³": 16.2, "guest's moment, μB": 0.0, "relaxation volume, Å³": 13.2, "atoms around the guest (x y z from it, Å)": "W 1.11 0.60 -2.04; W -2.09 0.57 1.03; W 1.75 0.54 1.58; W -0.52 -2.14 1.02; C -0.50 -0.33 2.38; C 1.02 2.26 -0.51; C 2.52 -0.31 -0.49; W -1.92 0.57 -1.90; W -0.45 -1.98 -1.89; C -1.95 2.23 -0.47; C 0.99 -2.85 -0.48; W -0.45 3.05 0.93; W 2.46 -2.03 0.89; C -0.45 -0.29 -3.29; C -3.37 -0.29 -0.47; C -1.91 -2.83 -0.47; C 0.96 2.29 2.43"}, "the highest saddle, in r²SCAN": {"on a hop in which": "an atom of C moves 2.99 Å", "that atom's nearest atoms' distances, Å": {"W": [2.05, 2.08, 2.31, 2.36, 2.43, 2.46], "Pt": [2.1]}, "guest's nearest atoms' distances, Å": {"C": [2.1, 2.38], "W": [2.28, 2.38, 2.4, 2.51, 2.58, 2.59]}, "guest's Bader charge, e": -0.76, "guest's Bader volume, Å³": 14.7, "guest's moment, μB": 0.0, "relaxation volume, Å³": 16.8, "atoms around the guest (x y z from it, Å)": "C 1.74 -1.12 0.35; W -1.72 0.96 -1.15; C 0.12 -0.10 -2.38; W 1.97 0.86 -1.02; W 0.20 -2.17 -1.02; W -1.46 0.82 1.86; W 1.57 0.80 1.88; W 0.07 -1.79 1.87; C -1.43 2.50 0.42; C -2.91 -0.06 0.42; C 1.60 2.46 0.42; C -1.35 -2.65 0.42; C 0.07 -0.07 3.24; W 0.10 3.27 -1.01; W -2.82 -1.77 -1.01"}, "path": {"about": "Energies here are r²SCAN's with the quicker settings, over form A, which is the lowest with the final ones. These hops can be repeated without end, and each round advances the guest by 2.52 Å along [2 1 0] on average.", "forms": {"A": {"energy, eV": 0.0, "form": "The guest lies off the sites, 0.73 Å from the nearest. Empty or shared sites: C (0.7 Å from the guest), W (1.5 Å from the guest), C (3.4 Å from the guest). An atom of W (2.4 Å from the guest) lies off the sites, 2.1 Å from an atom of C."}, "B": {"energy, eV": 0.86, "form": "The guest is on a site of C, 0.11 Å from its centre. Empty site: C (2.8 Å from the guest)."}}, "hops": [{"from": "B", "to": "B", "in which": "an atom of C moves 2.99 Å", "top, eV": 4.16}, {"from": "B", "to": "B", "in which": "an atom of C moves 2.82 Å", "top, eV": 3.35}, {"from": "B", "to": "B", "in which": "the guest moves 2.69 Å", "top, eV": 1.68}]}, "notes_on_the_results": {"doubts": ["A host atom's hop limits the path, and atoms can take wrong sites well under its top. Cycles with two host atoms on wrong sites weren't tried, so the barrier is an upper bound.", "The host's atoms are arranged otherwise in the lowest pair than round the lone vacancy. The other methods take r²SCAN's choice for each, which may itself make their binding energies differ."]}, "run_times": ["r²SCAN relaxation of the perfect supercell, in our DFT code (128 atoms): 47 s on 16 vCPUs (AMD EPYC).", "r²SCAN single points at the full cutoff, on the fine mesh with a search for lower electronic states, and on the coarse mesh, in our DFT code, 7 runs (127 to 128 atoms): 753 to 2,967 s each on 16 vCPUs (AMD EPYC, Intel Xeon).", "single points in PBEsol, RPBE, optB86b-vdW, in our DFT code, 4 runs (127 to 128 atoms): 173 to 756 s each on 8 vCPUs (AMD EPYC, Intel Xeon).", "relaxations of a reference crystal or molecule in each functional, in our DFT code, 8 runs (1 to 8 atoms): 9 to 70 s each on 8 vCPUs (AMD EPYC, Intel Xeon).", "a search for forms and paths with the learned potential PET-OMat-S 1.0, which only proposes structures (127 atoms): 895 s on 8 vCPUs (AMD EPYC).", "a stretch of the search for the lowest path, which is many r²SCAN relaxations and elastic bands, in our DFT code (127 atoms): 2,549 s on 16 vCPUs (AMD EPYC).", "a search for single sites' forms with the learned potential PET-OMat-S 1.0, which only proposes structures, 2 runs (127 to 128 atoms): 62 to 397 s each on 4 vCPUs (AMD EPYC).", "r²SCAN relaxations of one site, in our DFT code, 2 runs (127 to 128 atoms): 54 to 82 s each on 8 vCPUs (AMD EPYC, Intel Xeon)."]}